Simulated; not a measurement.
{"formula": "Sr2CaO3", "space_group": "P-3m1", "property": "lattice thermal conductivity", "of": {"temperature_K": 600}, "method": {"name": "the phonons' Boltzmann equation with three-phonon, four-phonon and isotope scattering, and wave-like tunnelling between branches, on forces from r²SCAN", "program": "The DFT code, phono3py 4.13 and FourPhonon 1.3, with our own scripts for the force constants", "known_error": "In our test of r²SCAN near 300 K on 7 crystals with such strongly damped phonons, it was typically a factor of 1.4 from the measured value, and mostly too low."}, "notes": ["Sr and Ca are ordered here on sites with like surroundings, over which a real sample may mix them at random. The conductivity is the ordered model's. Scattering by disorder is left out, so the disordered alloy's may be several times lower, above all where it mixes unlike masses.", "The conductivity is a mean over directions, for the perfect lattice as it is at 0 K, whether or not that survives to this temperature.", "The force constants were fitted to the forces in 124 randomly displaced supercells, with Born charges found by perturbation theory with r²SCAN.", "The strongest bonds set the cubic forces' share, which says little of a loosely held atom.", "The carriers' medians are weighted by the heat that each mode carries, and that of the free path needn't be the product of the other two. These medians follow whichever modes still carry the heat, so more scattering can raise them.", "Branches are counted from the lowest at each wavevector.", "The phonons' mesh has 2,023 wavevectors, and a listed mode's share of the heat is that of all its equivalent wavevectors together. The modes nearest Γ also stand for the longer waves that the mesh misses, so their shares, and those of the lowest frequencies, depend on the mesh.", "Tunnelling between branches is in the conductivity, and is left out of the shares of the heat and of the medians.", "The grains' walls are taken to scatter every phonon. The values by axis within one grain have the bulk crystal's tunnelling.", "Wavevectors q are in the reciprocal axes of the conventional cell.", "The remaining notes are on the crystal's structure and ground state.", "The gap in r²SCAN is typically 20 to 30% too narrow, by our tests."], "caution": "Some of these results are doubtful; see the notes after them.", "structure": {"cell": {"a": 3.561, "c": 8.746}, "sites": [["Sr", "2d", "1/3", "2/3", 0.327], ["Ca", "1a", 0, 0, 0], ["O", "1b", 0, 0, 0.5], ["O", "2d", "1/3", "2/3", 0.8459]], "relaxed_in": "r²SCAN", "starting_structure": "a calculated one from the Open Quantum Materials Database"}, "values": {"conductivity_W_per_m_K": 3.6, "conductivity_by_axis_W_per_m_K": {"a": 3.6, "b": 3.6, "c": 3.6}, "isotopically_pure_conductivity_W_per_m_K": 3.6, "conductivity_in_100_nm_grains_W_per_m_K": 2.8, "conductivity_by_axis_within_one_100_nm_grain_W_per_m_K": {"a": 2.9, "b": 2.9, "c": 2.5}, "frequency_below_which_heat_is_carried_in_100_nm_grains_cm-1": {"50%": 95, "90%": 260}, "percent_of_heat_by_the_lowest_three_branches_in_100_nm_grains": 60, "lattice_thermal_diffusivity_mm2_per_s": 1.4, "isochoric_heat_capacity_MJ_per_m3_K": 2.5, "heat_carriers": {"median_free_path_nm": 17, "median_speed_km_per_s": 3.3, "median_lifetime_ps": 4.6, "percent_of_heat_capacity_that_carries_half_the_heat": 0.99}, "frequency_below_which_heat_is_carried_cm-1": {"50%": 75, "90%": 206}, "percent_of_heat_by_frequency_cm-1": {"0 to 50": 32, "50 to 100": 32, "100 to 150": 18, "150 to 200": 8, "200 to 250": 3, "250 to 300": 2, "300 to 350": 2, "over 350": 4}, "percent_of_heat_by_branch": {"1": 23, "2": 25, "3": 22, "4": 9, "5": 4, "6": 3, "7 to 18": 15}, "modes_that_carry_the_most_heat": [{"branch": 1, "at": "q = (1/17, 0, 1/7)", "equivalent_wavevectors": 6, "frequency_cm-1": 30, "speed_km_per_s": 3.5, "lifetime_ps": 70, "percent_of_heat": 5.1}, {"branch": 3, "at": "q = (1/17, 0, 0)", "equivalent_wavevectors": 6, "frequency_cm-1": 40, "speed_km_per_s": 6.1, "lifetime_ps": 16, "percent_of_heat": 4.5}, {"branch": 3, "at": "q = (0, 0, 1/7)", "equivalent_wavevectors": 2, "frequency_cm-1": 35, "speed_km_per_s": 6.3, "lifetime_ps": 46, "percent_of_heat": 4.0}, {"branch": 2, "at": "q = (1/17, 0, 1/7)", "equivalent_wavevectors": 6, "frequency_cm-1": 30, "speed_km_per_s": 3.5, "lifetime_ps": 48, "percent_of_heat": 3.6}, {"branch": 3, "at": "q = (0, 1/17, 1/7)", "equivalent_wavevectors": 6, "frequency_cm-1": 52, "speed_km_per_s": 6.1, "lifetime_ps": 11, "percent_of_heat": 2.5}, {"branch": 1, "at": "q = (0, 1/17, 1/7)", "equivalent_wavevectors": 6, "frequency_cm-1": 31, "speed_km_per_s": 3.6, "lifetime_ps": 21, "percent_of_heat": 1.7}, {"branch": 1, "at": "q = (1/17, 0, 0)", "equivalent_wavevectors": 6, "frequency_cm-1": 23, "speed_km_per_s": 3.5, "lifetime_ps": 18, "percent_of_heat": 1.7}, {"branch": 1, "at": "q = (0, 1/17, 2/7)", "equivalent_wavevectors": 6, "frequency_cm-1": 46, "speed_km_per_s": 3.6, "lifetime_ps": 24, "percent_of_heat": 1.5}], "heat_capacity_weighted_anharmonic_linewidth_percent_of_frequency": 6.4, "cubic_forces_at_classical_thermal_displacements_percent_of_harmonic": 21, "four_phonon_percent_of_heat_carrying_phonons_scattering": 12, "tunnelling_percent_of_conductivity": 9}, "ground_state": {"method": "r²SCAN", "program": "dft", "energy_above_hull_meV_per_atom": 25, "magnetic_order": "none"}, "notes_on_the_results": {"notes": ["The conductivity would be 14% higher without four-phonon scattering, and unchanged in the relaxation-time approximation.", "Our own correction for the longest sound waves, which phono3py's mesh samples poorly, gives 10% of the conductivity.", "Tunnelling isn't calculated again for the mean values without four-phonon scattering, with one isotope of each element and in grains, but is held at 0.34 W/(m K).", "By the fitted force constants, the lowest optical mode at Γ is 100 cm⁻¹, moving the atoms mostly perpendicular to c, with 97% of its kinetic energy on Sr; and the lowest mode of the waves that double the cell, at A, is 62 cm⁻¹, moving the atoms mostly perpendicular to c, with 90% of its kinetic energy on Sr and 10% on O.", "At 600 K its phonons are strongly damped. Heat then also shifts their frequencies, which is left out, and can change the value by a third or more.", "A separate calculation of its harmonic spectrum, by frozen waves, found no imaginary mode at its own wavevectors."]}, "run_times": {"this_property": ["Drawing of randomly displaced supercells: 1 s on 4 vCPUs (AMD EPYC).", "r²SCAN single point, 128 runs: from 5 s (18 atoms, 2×2×2 k-mesh) to 18 s (30 atoms, 2×2×2 k-mesh) on 4 vCPUs (AMD EPYC), summing to 21 min.", "r²SCAN DFPT permittivity and Born charges with their ground state (6 atoms, 144 k-points, further k-points of its own for the field's response): 14 s on 4 vCPUs (AMD EPYC).", "phono3py and FourPhonon, phonon Boltzmann transport with three-phonon scattering and randomly sampled four-phonon processes, after a fit of force constants to given forces (6 atoms, 2,023 three-phonon q-points): 3.2 min on 16 vCPUs (AMD EPYC).", "Together these used 2.3 vCPU-hours."]}}